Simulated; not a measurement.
{"material": "amorphous SiO₂/largely crystalline HfO₂ with an oxide layer of 75% Mo and 25% La", "family": "dipole layers between amorphous silica and largely crystalline hafnia", "design": {"dopant": "Mo", "codopant": "La", "share": 25}, "added_cations_1e14_per_cm2": {"La": 1.81, "Mo": 5.44}, "method": "Learned potentials made this structure. NEP89 quenched the two films, and PET-MAD relaxed them, and then, with every mass set to 25 u, melted the middle of the stack at 5000 K, held it at 3200 K for 4.5 ps, cooled it to 1400 K in 9 ps and then to 100 K, and relaxed it. r²SCAN at 500 eV (PAW, Γ point, dipole correction) then relaxed it for up to 12 steps, towards 0.12 eV/Å. Atoms tagged 0 stayed where the potentials put them, and those tagged 2 moved as one body. The undoped stacks' and crystalline oxides' values were calculated beforehand in the DFT code, with the same PAW files. A threshold shift is the vacuum step of a blank, which is the same stack with a layer of HfO₂, less this stack's.", "check_against_measurements": "This method missed its check: for six elements, differences between mean shifts were 0.32 V off, where 0.25 was allowed and predicting no change gives 0.44. That supports a large change's direction, and not its size. The other quantities are unchecked. No measured shift was compared for Mo.", "limits": "There is no silicon channel, gate metal or fixed charge, and the layer was put at the interface by hand. The potentials have no explicit long-range electrostatics. PET-MAD's energies favour large dipoles more than r²SCAN's do, so it probably exaggerates differences between layers. The slab's free faces can set its gap. The melt's height is fixed by an assumed volume for each oxide, which the added thickness mostly repeats.", "note": "This is one small glass. Its step scatters from glass to glass by 0.6 to 1.2 V, depending on the layer, so only the mean of many is a prediction. A state's shares are as the DFT code divides it among the atoms, and another division would give other shares.", "zero_of_the_shifts": "The blank only adds HfO₂ to HfO₂, which should shift nothing, yet its vacuum step lies 0.26 ± 0.05 V from that of the stack with no layer, for an unknown cause. So the zero of these shifts is unsure by about that much, and those from the blank were mostly more negative than the measured ones.", "threshold_shift_of_all_cells_V": {"mean": -0.326, "standard_error": 0.084, "cells": 125, "mean_from_the_stack_with_no_layer": -0.053}, "r2SCAN": {"vacuum_step_hafnia_less_silica_eV": -1.637, "slab_gap_eV": 2.014, "highest_filled_state_shares": {"O": 0.94, "Si": 0.03, "Hf": 0.0, "Mo": 0.0, "La": 0.02}, "lowest_empty_state_shares": {"O": 0.37, "Si": 0.0, "Hf": 0.04, "Mo": 0.59, "La": 0.0}, "threshold_shift_V": -0.153, "largest_force_left_eV_per_angstrom": 0.086, "dopants": {"La": {"effective_coordination_number": 4.09, "oxygen_bond_angstrom": 2.326, "share_of_its_oxygens_on_Si": 0.75, "share_of_its_oxygens_on_Hf": 0.12}, "Mo": {"effective_coordination_number": 4.31, "oxygen_bond_angstrom": 1.808, "share_of_its_oxygens_on_Si": 0.0, "share_of_its_oxygens_on_Hf": 0.77}}, "Si_O_Si_bridges": 45, "oxygens_on_one_Si": 6, "O_O_bonds": 0}, "structure_from_the_learned_potentials": {"cell_angstrom": [10.5, 10.5, 31.0], "elements": "O O Si O Si O Si O O O O Si O Si O O Si O O O O O O Si O O O O Si O O O Si Si Si O O Si O O Si O Si O O Si Si O O Si O Si Si O Si Si O O O O O O O O O O O Si O O Si Si Hf O O Hf O Hf Hf O O O O O O Hf O Hf O O O O O Hf Hf O Hf Hf O O Hf Hf O O Hf Hf Hf O O Hf O Hf O O O O O O Hf Hf O O O Hf O Hf O O O O O O O O O O O O Hf O O O Hf Hf O O Mo O O Mo O O O O O O O O O Mo O O La O Mo Mo O O La O O O Mo", "tags": "11100011000100101010111111001111011110100100110001010000101110011011010122222211221222221121222212211121121121211122221212121121112111112112112111111111111111111111111111111", "positions_angstrom": [[7.171, 2.602, 10.627], [3.391, 5.364, 10.473], [0.341, 6.211, 10.995], [10.055, 2.446, 9.254], [4.059, 4.326, 6.304], [10.076, 6.903, 8.096], [3.045, 6.058, 11.898], [8.181, 1.052, 12.644], [9.13, 8.247, 6.217], [6.52, 6.773, 8.059], [8.006, 0.011, 6.149], [4.338, 8.706, 10.932], [5.602, 4.932, 6.238], [1.937, 6.441, 5.996], [1.054, 7.349, 10.06], [5.473, 0.71, 6.887], [3.089, 4.8, 14.741], [7.048, 4.171, 8.291], [7.071, 7.379, 12.569], [9.766, 10.467, 8.002], [9.136, 0.325, 10.417], [5.548, 8.03, 10.144], [3.45, 9.416, 9.744], [3.134, 0.508, 9.595], [4.91, 3.473, 9.615], [9.492, 6.57, 11.772], [3.003, 5.303, 5.458], [2.064, 6.485, 7.621], [9.282, 0.074, 11.992], [7.628, 3.51, 13.065], [2.126, 3.333, 9.542], [3.742, 5.403, 13.235], [3.913, 1.186, 6.731], [8.325, 7.725, 11.679], [6.474, 3.892, 9.84], [4.729, 9.812, 12.076], [1.448, 5.941, 12.145], [9.46, 9.825, 6.512], [6.532, 5.125, 10.846], [7.665, 1.368, 8.344], [1.809, 9.397, 6.254], [8.091, 7.885, 10.065], [6.841, 5.403, 7.236], [6.835, 9.361, 8.263], [9.014, 9.044, 12.303], [0.619, 3.308, 10.103], [6.793, 7.977, 9.118], [0.389, 10.054, 5.728], [3.007, 0.001, 6.021], [4.415, 0.908, 12.042], [3.948, 2.685, 6.012], [3.503, 4.181, 9.357], [1.074, 7.456, 8.457], [0.328, 6.162, 5.691], [9.141, 1.09, 9.018], [9.542, 6.713, 6.569], [10.334, 1.898, 14.761], [3.537, 4.511, 7.785], [4.286, 1.227, 10.466], [5.612, 1.784, 12.666], [0.054, 4.815, 10.219], [3.166, 1.264, 8.176], [1.465, 8.93, 7.816], [0.758, 2.728, 11.664], [3.542, 7.581, 11.772], [2.218, 7.992, 5.492], [0.31, 0.336, 12.516], [7.149, 2.237, 12.228], [8.254, 5.712, 6.456], [1.7, 0.723, 10.332], [6.946, 0.243, 7.393], [1.47, 1.232, 11.862], [9.806, 8.825, 25.104], [2.802, 2.327, 23.536], [8.051, 4.731, 25.531], [8.055, 0.917, 24.016], [9.8, 2.33, 23.533], [4.553, 0.917, 24.019], [4.431, 9.913, 19.176], [4.52, 1.573, 21.727], [2.803, 7.575, 23.519], [1.054, 9.969, 25.536], [8.095, 6.334, 21.893], [8.057, 9.974, 25.537], [9.804, 5.048, 23.716], [6.305, 8.826, 25.108], [6.303, 10.302, 23.727], [1.056, 6.163, 23.999], [3.944, 0.915, 18.075], [1.856, 2.684, 16.904], [4.551, 9.973, 25.542], [8.099, 1.14, 21.939], [9.809, 7.576, 23.517], [2.805, 3.581, 25.117], [6.304, 3.584, 25.112], [8.052, 2.288, 25.488], [2.672, 2.399, 21.467], [9.802, 3.582, 25.115], [9.806, 10.302, 23.721], [1.876, 1.802, 19.649], [2.646, 8.114, 21.386], [0.707, 0.934, 16.12], [4.555, 2.286, 25.492], [10.075, 4.565, 16.573], [6.4, 7.795, 21.467], [1.054, 0.916, 24.015], [8.166, 5.187, 20.076], [9.861, 6.319, 20.019], [1.054, 7.527, 25.475], [9.664, 7.818, 21.414], [1.054, 4.725, 25.533], [3.74, 1.898, 16.344], [6.258, 6.089, 15.913], [7.831, 5.127, 18.113], [6.304, 5.049, 23.711], [8.057, 7.533, 25.47], [6.299, 2.328, 23.532], [2.806, 5.046, 23.719], [9.772, 2.393, 21.426], [8.055, 6.166, 23.997], [4.435, 5.537, 18.574], [4.556, 4.73, 25.533], [0.918, 3.694, 21.664], [2.804, 8.824, 25.107], [10.021, 9.704, 16.144], [2.976, 6.724, 17.679], [1.05, 2.282, 25.489], [0.739, 9.05, 20.996], [8.143, 3.522, 21.125], [6.404, 6.356, 20.044], [6.306, 7.578, 23.518], [1.095, 1.122, 21.933], [7.564, 3.606, 16.088], [4.635, 8.608, 21.039], [5.077, 3.381, 17.559], [2.549, 0.61, 15.501], [4.558, 7.532, 25.47], [1.072, 10.177, 18.145], [6.491, 1.78, 20.94], [2.804, 10.3, 23.723], [5.902, 1.282, 16.265], [3.143, 4.264, 20.674], [4.554, 6.164, 23.998], [1.15, 5.232, 20.34], [9.883, 0.866, 20.037], [10.062, 2.014, 17.561], [4.717, 5.216, 20.267], [4.053, 8.339, 17.994], [2.791, 9.986, 20.384], [1.018, 0.199, 19.812], [2.903, 1.247, 12.635], [4.006, 3.511, 15.079], [2.578, 6.834, 19.887], [1.691, 4.94, 18.363], [8.017, 8.858, 21.322], [1.089, 6.596, 21.922], [8.504, 5.562, 14.62], [5.71, 3.794, 20.409], [4.582, 6.214, 21.853], [10.011, 8.374, 17.335], [7.237, 2.207, 18.853], [10.156, 3.831, 19.473], [6.308, 5.415, 13.11], [3.243, 5.978, 15.869], [6.57, 2.596, 17.248], [0.407, 3.59, 17.723], [9.409, 8.767, 18.895], [8.781, 7.228, 16.7], [10.051, 3.847, 13.825], [6.099, 0.139, 19.962], [1.073, 7.524, 17.395], [1.572, 4.45, 14.459], [7.832, 5.578, 16.28]]}, "structure_after_r2SCAN": {"cell_angstrom": [10.5, 10.5, 31.0], "elements": "O O Si O Si O Si O O O O Si O Si O O Si O O O O O O Si O O O O Si O O O Si Si Si O O Si O O Si O Si O O Si Si O O Si O Si Si O Si Si O O O O O O O O O O O Si O O Si Si Hf O O Hf O Hf Hf O O O O O O Hf O Hf O O O O O Hf Hf O Hf Hf O O Hf Hf O O Hf Hf Hf O O Hf O Hf O O O O O O Hf Hf O O O Hf O Hf O O O O O O O O O O O O Hf O O O Hf Hf O O Mo O O Mo O O O O O O O O O Mo O O La O Mo Mo O O La O O O Mo", "tags": "11100011000100101010111111001111011110100100110001010000101110011011010122222211221222221121222212211121121121211122221212121121112111112112112111111111111111111111111111111", "positions_angstrom": [[7.187, 2.593, 10.634], [3.416, 5.399, 10.447], [0.353, 6.204, 10.963], [10.055, 2.446, 9.254], [4.059, 4.326, 6.304], [10.076, 6.903, 8.096], [3.062, 6.108, 11.858], [8.128, 0.976, 12.636], [9.13, 8.247, 6.217], [6.52, 6.773, 8.059], [8.006, 0.011, 6.149], [4.347, 8.746, 10.918], [5.602, 4.932, 6.238], [1.937, 6.441, 5.996], [1.054, 7.362, 10.06], [5.473, 0.71, 6.887], [3.192, 5.035, 14.752], [7.048, 4.171, 8.291], [7.087, 7.36, 12.56], [9.766, 10.467, 8.002], [9.137, 0.322, 10.413], [5.554, 8.039, 10.155], [3.48, 9.455, 9.722], [3.136, 0.536, 9.602], [4.927, 3.484, 9.624], [9.507, 6.535, 11.762], [3.003, 5.303, 5.458], [2.064, 6.485, 7.621], [9.277, 0.053, 11.985], [7.726, 3.491, 13.068], [2.149, 3.339, 9.548], [3.797, 5.524, 13.201], [3.913, 1.186, 6.731], [8.34, 7.701, 11.666], [6.493, 3.889, 9.848], [4.745, 9.849, 12.064], [1.463, 5.909, 12.114], [9.46, 9.825, 6.512], [6.562, 5.108, 10.872], [7.665, 1.368, 8.344], [1.809, 9.397, 6.254], [8.098, 7.867, 10.057], [6.841, 5.403, 7.236], [6.835, 9.361, 8.263], [9.058, 9.008, 12.28], [0.634, 3.304, 10.086], [6.793, 7.977, 9.118], [0.389, 10.054, 5.728], [3.007, 0.001, 6.021], [4.417, 0.946, 12.052], [3.948, 2.685, 6.012], [3.524, 4.19, 9.356], [1.074, 7.456, 8.457], [0.328, 6.162, 5.691], [9.141, 1.09, 9.018], [9.542, 6.713, 6.569], [10.615, 2.116, 14.619], [3.537, 4.511, 7.785], [4.269, 1.273, 10.482], [5.614, 1.839, 12.67], [0.072, 4.815, 10.183], [3.166, 1.264, 8.176], [1.465, 8.93, 7.816], [0.769, 2.746, 11.654], [3.482, 7.648, 11.724], [2.218, 7.992, 5.492], [0.296, 0.342, 12.516], [7.177, 2.233, 12.238], [8.254, 5.712, 6.456], [1.703, 0.734, 10.347], [6.946, 0.243, 7.393], [1.46, 1.242, 11.878], [9.926, 9.254, 25.066], [2.923, 2.756, 23.497], [8.172, 5.16, 25.492], [8.175, 1.346, 23.977], [9.921, 2.758, 23.494], [4.674, 1.346, 23.98], [4.57, 10.227, 19.167], [4.647, 1.966, 21.683], [2.923, 8.004, 23.48], [1.174, 10.398, 25.498], [8.191, 6.771, 21.855], [8.178, 10.402, 25.498], [9.925, 5.477, 23.678], [6.425, 9.255, 25.07], [6.423, 10.731, 23.688], [1.176, 6.592, 23.96], [4.144, 1.315, 18.169], [2.009, 2.98, 16.909], [4.671, 10.402, 25.503], [8.23, 1.548, 21.895], [9.93, 8.004, 23.478], [2.925, 4.01, 25.078], [6.424, 4.013, 25.074], [8.172, 2.716, 25.45], [2.799, 2.786, 21.424], [9.923, 4.011, 25.076], [9.926, 10.731, 23.682], [2.008, 2.151, 19.613], [2.768, 8.471, 21.334], [0.849, 1.242, 16.106], [4.676, 2.714, 25.454], [10.196, 4.929, 16.577], [6.567, 8.257, 21.428], [1.174, 1.345, 23.976], [8.226, 5.576, 20.048], [9.965, 6.617, 19.99], [1.174, 7.956, 25.436], [9.809, 8.181, 21.34], [1.175, 5.154, 25.494], [3.883, 2.174, 16.382], [6.398, 6.32, 15.917], [7.916, 5.355, 18.1], [6.424, 5.478, 23.672], [8.177, 7.962, 25.432], [6.42, 2.757, 23.493], [2.926, 5.474, 23.68], [9.907, 2.772, 21.376], [8.175, 6.595, 23.958], [4.561, 5.906, 18.551], [4.676, 5.159, 25.494], [1.065, 4.079, 21.624], [2.924, 9.253, 25.068], [10.084, 10.049, 16.177], [3.111, 7.062, 17.616], [1.17, 2.711, 25.451], [0.864, 9.448, 20.997], [8.318, 3.947, 21.11], [6.511, 6.798, 20.011], [6.426, 8.007, 23.48], [1.216, 1.515, 21.899], [7.742, 3.853, 16.071], [4.74, 8.948, 21.003], [5.254, 3.735, 17.528], [2.722, 0.838, 15.6], [4.678, 7.961, 25.432], [1.198, 10.488, 18.148], [6.615, 2.102, 20.88], [2.924, 10.729, 23.684], [6.049, 1.587, 16.286], [3.295, 4.623, 20.611], [4.675, 6.593, 23.959], [1.282, 5.591, 20.275], [10.009, 1.252, 19.976], [10.144, 2.36, 17.441], [4.86, 5.602, 20.245], [4.165, 8.685, 17.947], [2.924, 10.343, 20.35], [1.14, 0.558, 19.799], [2.898, 1.266, 12.65], [4.134, 3.759, 15.077], [2.653, 7.215, 19.812], [1.83, 5.288, 18.301], [8.202, 9.278, 21.315], [1.211, 6.972, 21.871], [8.589, 5.726, 14.582], [5.897, 4.208, 20.417], [4.655, 6.593, 21.818], [10.126, 8.677, 17.314], [7.338, 2.482, 18.891], [10.335, 4.119, 19.419], [6.372, 5.389, 13.147], [3.398, 6.25, 15.83], [6.724, 2.902, 17.255], [0.539, 3.905, 17.683], [9.58, 9.01, 18.917], [8.901, 7.504, 16.678], [10.203, 4.089, 13.738], [6.25, 0.377, 20.031], [1.193, 7.854, 17.287], [1.66, 4.7, 14.55], [7.984, 5.841, 16.262]]}, "run_times": ["melt and quench of 2 cells with the learned potential PET-MAD, 64 runs (173 atoms): 2,351 to 5,609 s each on 4 vCPUs (AMD EPYC, Intel Xeon).", "r²SCAN relaxation, 127 runs (173 atoms): 161 to 933 s each on 16 vCPUs (AMD EPYC, Intel Xeon).", "HSE06 single point, 4 runs (173 atoms): 524 to 1,061 s each on 16 vCPUs (AMD EPYC, Intel Xeon)."]}